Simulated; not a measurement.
{"title": "First ligand exchange, on hydroxylated monoclinic HfO₂(-111), with 2.3 terminal OH and 2.3 bridging OH per nm²: Hf(MeCp)₂Me(OMe) binds at O–H and loses OMe as MeOH", "sort": "first ligand exchange", "process": "Steps of this sort occur in a precursor's half-cycle of atomic layer deposition. These molecules and this surface are one of many combinations that were calculated for comparison, and need not be a working process.", "equation": "O–H* + Hf(MeCp)₂Me(OMe) → O–Hf(MeCp)₂Me* + MeOH", "notation": "A star marks what is bound to the surface. MeCp is methylcyclopentadienyl, Me is methyl and OMe is methoxo.", "surface": "hydroxylated monoclinic HfO₂(-111), with 2.3 terminal OH and 2.3 bridging OH per nm²", "molecules": ["Hf(MeCp)₂Me(OMe), methoxo(methyl)bis(methylcyclopentadienyl)hafnium", "MeOH, methanol"], "series": [{"series": "on several surfaces: Hf(MeCp)₂Me(OMe) binds at X–H and loses OMe as MeOH", "what_changes": "the surface", "here": "hydroxylated monoclinic HfO₂(-111), with 2.3 terminal OH and 2.3 bridging OH per nm²"}, {"series": "on hydroxylated monoclinic HfO₂(-111), with 2.3 terminal OH and 2.3 bridging OH per nm²: a precursor of Hf binds at O–H and loses OMe as MeOH", "what_changes": "the rest of the precursor", "here": "Hf(MeCp)₂Me(OMe)"}, {"series": "on hydroxylated monoclinic HfO₂(-111), with 2.3 terminal OH and 2.3 bridging OH per nm²: Hf(MeCp)₂Me(OMe) binds at O–H and loses L as HL", "what_changes": "which ligand L reacts", "here": "OMe"}], "method": {"slab": "The slab was cut from the bulk crystal, with 3 trilayers, of which the lowest is held. Water was split on it, at places that were sought with the learned potential PET-MAD and ranked in r²SCAN+rVV10. Its back has the same ending, which is held too. The cell has r²SCAN+rVV10's own lattice constants. A terminal OH can lean over to bridge two Hf at almost no change of energy, so an adsorbate can move it. On the like face of ZrO₂ every OH is bridging. For this record DFT relaxed all but the 45 held atoms of the slab's 126 (Hf₃₆H₁₂O₇₈), in a periodic cell of 11.87 by 12.09 Å at 114° (1.31 nm²) that is 30 Å high.", "dft": "Plane-wave PAW DFT in our DFT code, with a cutoff of 540 eV (around which the plane waves fade out), the Γ point alone, Gaussian smearing of 0.01 eV and a dipole correction. Each gas is one molecule in a box, at the same cutoff. Structures were converged on r²SCAN+rVV10's own forces, to 0.03 eV/Å unless a doubt says otherwise, by our optimiser, in which a learned potential only chooses the next point. Each energy is then a single point with a search for lower electronic states, magnetic ones included. The values in HSE06-D3(BJ), rev-vdW-DF2, RPBE and ωB97M-V are such single points on r²SCAN+rVV10's structures, and not those methods' own minima or saddles. RPBE has no dispersion term, so can put a state that dispersion binds, as it does a large adsorbed molecule, far too high.", "search": "Paths were searched with the potential PET-MAD (PET-MAD-S 1.6, learned from r²SCAN without spin), with D3(BJ) added. From 13 choices of reacting atoms it relaxed 197 poses with the bonds half made, tried to climb from 32 of them to saddles, and drove the bonds from 20 other starts, and found 29 paths, repeats included. The choices were of these sorts: at an OH bonded to one Hf, with that group's own hydrogen; at an OH bonded to two Hf, with that group's own hydrogen; at an OH bonded to two Hf, with the proton of a neighbour, an OH bonded to one Hf; at an OH bonded to one Hf, with the proton of a neighbour, an OH bonded to two Hf; at an O atom bonded to three Hf, with the proton of a neighbour, an OH bonded to two Hf; at an O atom bonded to three Hf, with the proton of a neighbour, an OH bonded to one Hf; at an OH bonded to one Hf, with that group's own hydrogen, from a start that also touches an O atom bonded to three Hf; at an OH bonded to two Hf, with that group's own hydrogen, from a start that also touches an OH bonded to one Hf; and 2 more. A second learned potential made 166 further searches for saddles and relaxed 200 poses of the adsorbed gas. 10 of the lowest paths were then tried in DFT. The record gives one that runs downhill from the gas if there is one, and otherwise the lowest, preferring those without side reactions. Each saddle has a negative curvature in DFT, and was followed down on both sides. A lower path, or another reaction altogether, may exist. Any barrier between the gas and the path's start wasn't searched for in DFT.", "zero_point_terms": "They are harmonic, from the vibrations of 9 atoms at and around the reacting bonds, with all the others held. Each is for r²SCAN+rVV10's own states, and needn't suit a method whose value is between others. None is given for a value whose free molecule isn't wholly among those atoms.", "warnings": "The optimiser's points go through the program's interface for dynamics, which can warn of a trajectory's energy whenever the search jumps to an unrelated structure. A real change of electronic state at a given structure shows against its single point, and is then listed as a doubt."}, "known_errors": ["This sort of step missed our check against measurements. Against 4 measured apparent activation energies, of silanes with silica's OH and of water with Al–CH₃, with zero-point terms added, r²SCAN+rVV10 was off by 0.27 eV on average (31% of their mean size), and too low in 2. On the same structures the error was 0.26 eV (30%) in HSE06-D3(BJ), 0.28 eV (33%) in rev-vdW-DF2, 0.48 eV (56%) in RPBE. Of 5 differences over 0.3 eV between those cases, r²SCAN+rVV10 had the right sign in 3, and was off by 0.45 eV (55%) on average. One reference was measured in supercritical CO₂, and one is our slope through two measured rates. No barrier of a metal precursor, or on a nitride, was checked. As a rough test of energies, one molecule's ligand exchanges in r²SCAN+rVV10 released this share of a whole cycle's measured heat, which includes the film's condensation: 72% for Al₂O₃.", "In 97 random steps of this kind, searched with one potential, a second search with twice the tries found a path more than 0.1 eV lower, or one with no barrier, in 16, where barriers averaged 0.9 eV. Three slower ones hadn't ended, and neither search can find a mechanism that wasn't among its routes.", "On our structures, mostly of non-metals, VASP's single points repeated 133 of r²SCAN+rVV10's barriers to 0.008 eV on average (1% of their mean size), and 159 reaction energies to 0.012 eV (1%). A finer k-mesh moved such values by under 0.01 eV on average (under 1%), and by 0.17 eV at most.", "Energies are electronic ones, extrapolated to no smearing, with no zero-point, thermal or entropy terms and no spin–orbit coupling. They hold for this slab and coverage, and the slab's size wasn't varied for this case."], "reacting_bonds": {"site_and_mechanism": "at an OH bonded to one Hf, with that group's own hydrogen", "bonds_to_form": ["H124–O159", "Hf127–O121"], "bonds_to_break": ["O121–H124"], "bonds_free_to_break_or_stay": ["Hf127–O159"]}, "outcome": "Two saddles were found on the path.", "values": [{"quantity": "barrier", "definition": "The energy of saddle 1 less that of the adsorbed complex. It's the path's largest rise from a minimum to a later saddle. The path itself starts 0.16 eV above the latter, and no barrier between those two was calculated. In rev-vdW-DF2, RPBE and ωB97M-V, another of the path's saddles or minima gives a larger value, which is the one given.", "eV": {"HSE06-D3(BJ)": 0.66, "rev-vdW-DF2": 0.49, "RPBE": 0.46, "ωB97M-V": 0.65}, "zero_point_term_to_add_eV": {"r²SCAN+rVV10": -0.05}}, {"quantity": "saddle's energy from the gas", "definition": "The energy of saddle 1 less that of the reactants apart. It's negative where the saddle lies below the gas's level. In rev-vdW-DF2, RPBE and ωB97M-V, another of the path's saddles or minima gives a larger value, which is the one given.", "eV": {"r²SCAN+rVV10": -0.98, "HSE06-D3(BJ)": -1.19, "rev-vdW-DF2": -0.59, "RPBE": 1.8, "ωB97M-V": -1.03}, "agreement": "The slab's 4 methods with dispersion agree on the sign, and span 0.60 eV, or 61% of r²SCAN+rVV10's value. RPBE, without dispersion, has the opposite sign to r²SCAN+rVV10."}, {"quantity": "reverse barrier, out of an earlier well", "definition": "The energy of saddle 1 less that of intermediate 1. It's the largest such rise on the way back from the path's end. In rev-vdW-DF2 and RPBE, another of the path's saddles or minima gives a larger value, which is the one given. Intermediate 1 comes before the step's own change is complete, and from the path's end back to it the largest rise is only 0.28 eV in r²SCAN+rVV10.", "eV": {"r²SCAN+rVV10": 0.37, "HSE06-D3(BJ)": 0.37, "rev-vdW-DF2": 0.28, "RPBE": 0.42, "ωB97M-V": 0.4}, "agreement": "The slab's 4 methods with dispersion span 0.12 eV, or 32% of r²SCAN+rVV10's value.", "zero_point_term_to_add_eV": {"r²SCAN+rVV10": -0.03}}, {"quantity": "largest rise", "definition": "Each method's own largest rise from one state to a later one, between the reactants and the products, among the states that it calculated. In r²SCAN+rVV10 it's from the adsorbed complex to saddle 1.", "eV": {"HSE06-D3(BJ)": 0.66, "rev-vdW-DF2": 0.49, "RPBE": 1.8, "ωB97M-V": 0.65}, "zero_point_term_to_add_eV": {"r²SCAN+rVV10": -0.05}}, {"quantity": "adsorption energy", "definition": "The energy of the adsorbed complex less that of the reactants apart. It's negative where the gas binds, before it reacts. In that state a ligand has slipped on its centre (Hf127–C141, Hf127–C142 and Hf127–C144 parted). Only places near the reacting sites were searched.", "eV": {"HSE06-D3(BJ)": -1.85, "rev-vdW-DF2": -1.08, "RPBE": 1.46, "ωB97M-V": -1.68}}, {"quantity": "reaction energy", "definition": "The energy of the products apart less that of the reactants apart. It's negative where the step releases energy. The surface after was relaxed from this path's end, and may not be in its lowest form.", "eV": {"r²SCAN+rVV10": -1.01, "HSE06-D3(BJ)": -1.32, "rev-vdW-DF2": -0.68, "RPBE": 0.9, "ωB97M-V": -1.16}, "agreement": "The slab's 4 methods with dispersion agree on the sign, and span 0.64 eV, or 63% of r²SCAN+rVV10's value. RPBE, without dispersion, has the opposite sign to r²SCAN+rVV10."}, {"quantity": "reaction energy before anything leaves", "definition": "The energy of the path's end less that of the reactants apart.", "eV": {"r²SCAN+rVV10": -1.31, "HSE06-D3(BJ)": -1.54, "rev-vdW-DF2": -0.87, "RPBE": 1.38, "ωB97M-V": -1.4}, "agreement": "The slab's 4 methods with dispersion agree on the sign, and span 0.67 eV, or 51% of r²SCAN+rVV10's value. RPBE, without dispersion, has the opposite sign to r²SCAN+rVV10."}, {"quantity": "desorption energy of what leaves", "definition": "The energy of the products apart less that of the path's end. It includes the surface's relaxation afterwards, and no barrier to it was searched for.", "eV": {"r²SCAN+rVV10": 0.29, "HSE06-D3(BJ)": 0.22, "rev-vdW-DF2": 0.19, "RPBE": -0.48, "ωB97M-V": 0.24}, "agreement": "The slab's 4 methods with dispersion agree on the sign, and span 0.10 eV, or 34% of r²SCAN+rVV10's value. RPBE, without dispersion, has the opposite sign to r²SCAN+rVV10.", "zero_point_term_to_add_eV": {"r²SCAN+rVV10": -0.05}}], "notes": ["Where two minima follow each other on the path, the saddle between them wasn't located. They can differ in conformation or in bonding.", "A separate search over sites and conformers found no product of this equation alone that lies more than 0.05 eV below this path's.", "No rate is given, since the barrier or the vibrations that were calculated don't support one."], "states": {"about": "All of these are r²SCAN+rVV10's, unless a key names another method. An atom's number is its place in the cell, and a bonded neighbour is any atom within about 1.3 times the sum of the covalent radii, which at a saddle can be a mere contact. Energies count from the surface before the step, with any arriving gas far away. An imaginary wavenumber is from DFT's curvature along a direction that the optimiser's model gave, so its size is a lower limit. Stiff vibrations are the harmonic ones above 1300 cm⁻¹, of the atoms around the reacting bonds alone. A slab's gap and edges are those of the whole thin slab at its k-points, surface states and underside included, so they aren't the material's own. Where a molecule has no bound empty level, its LUMO is a state of its box. The dipole is the whole cell's, and is positive where its positive end is on top.", "in_order": [{"state": "the surface before the step", "is": "a minimum", "lengths_Å": {"O121–H124": 0.96}, "stiff_vibrations_per_cm": [3840], "bonded_neighbours_Å": {"O121": "H124 0.96, Hf97 2.03", "H124": "O121 0.96"}, "bader_charges_e": {"O121": -1.25, "H124": 0.57}, "gap_eV": {"r²SCAN+rVV10": 4.86, "HSE06-D3(BJ)": 5.98}, "band_edges_from_the_vacuum_eV": {"r²SCAN+rVV10": {"highest_filled": -7.01, "lowest_empty": -2.15}, "HSE06-D3(BJ)": {"highest_filled": -7.74, "lowest_empty": -1.76}}, "dipole_e_Å": 0.01}, {"state": "the arriving gas", "is": "a molecule of HfC₁₄H₂₀O", "lengths_Å": {"Hf127–O159": 1.93}, "stiff_vibrations_per_cm": [1475, 1486, 1492, 2960, 3011, 3025], "bonded_neighbours_Å": {"Hf127": "O159 1.93, 11 C at 2.26 to 2.56", "O159": "C158 1.39, Hf127 1.93"}, "bader_charges_e": {"Hf127": 2.27, "O159": -1.24}, "homo_lumo_gap_eV": {"r²SCAN+rVV10": 4.43, "HSE06-D3(BJ)": 5.23}}, {"state": "the adsorbed complex", "is": "a minimum off the path, the lowest that was found with the gas whole, which may lie at another site", "lengths_Å": {"Hf127–O159": 2.22, "O159–Hf107": 2.09, "Hf127–O121": 2.17}, "stiff_vibrations_per_cm": [1467, 1496, 1506, 2998, 3071, 3120, 3362], "bonded_neighbours_Å": {"Hf107": "O96 2.01, O159 2.09, O83 2.14, O85 2.16, O116 2.17, O114 2.21, O109 2.43", "O121": "H124 0.98, Hf97 2.04, Hf127 2.17", "Hf127": "O121 2.17, O159 2.22, O109 2.25, 8 C at 2.29 to 2.86", "O159": "C158 1.43, Hf107 2.09, Hf127 2.22"}, "bader_charges_e": {"Hf107": 2.74, "O121": -1.3, "Hf127": 2.42, "O159": -1.25, "sum over the atoms from the gas": 0.03}, "gap_eV": {"r²SCAN+rVV10": 2.68, "HSE06-D3(BJ)": 3.45}, "dipole_e_Å": -0.08, "other_bonds_since_the_reactants": "Hf107–O159 and O109–Hf127 formed, and Hf127–C141, Hf127–C142 and Hf127–C144 parted"}, {"state": "the path's start", "is": "a minimum", "energy_eV": -1.43, "lengths_Å": {"H124–O159": 2.07, "Hf127–O121": 4.08, "O121–H124": 0.97, "Hf127–O159": 1.94}, "other_bonds_since_the_reactants": "Hf107–C154 formed"}, {"state": "saddle 1", "is": "a saddle", "energy_eV": -0.98, "lengths_Å": {"H124–O159": 1.74, "Hf127–O121": 2.93, "O121–H124": 0.97, "Hf127–O159": 2.01}, "angles_deg": {"O121–H124–O159": 135, "Hf127–O159–H124": 93, "H124–O121–Hf127": 69, "O159–Hf127–O121": 58}, "imaginary_wavenumber_per_cm": 31, "stiff_vibrations_per_cm": [1476, 1488, 1493, 2947, 2989, 3010, 3552], "bonded_neighbours_Å": {"O121": "H124 0.97, Hf97 2.03", "H124": "O121 0.97", "Hf127": "O159 2.01, 11 C at 2.32 to 2.60", "O159": "C158 1.39, Hf127 2.01"}, "bader_charges_e": {"O121": -1.3, "Hf127": 2.29, "O159": -1.25}, "gap_eV": {"r²SCAN+rVV10": 3.87, "HSE06-D3(BJ)": 4.73}, "dipole_e_Å": 0.59, "other_bonds_since_the_reactants": "Hf107–C154 formed"}, {"state": "intermediate 1", "is": "a minimum", "energy_eV": -1.35, "lengths_Å": {"H124–O159": 1.73, "Hf127–O121": 2.19, "O121–H124": 0.98, "Hf127–O159": 2.19}, "stiff_vibrations_per_cm": [1472, 1490, 1499, 2937, 2975, 2991, 3521], "bonded_neighbours_Å": {"O121": "H124 0.98, Hf97 2.08, Hf127 2.19", "H124": "O121 0.98", "Hf127": "O159 2.19, O121 2.19, 11 C at 2.37 to 2.59", "O159": "C158 1.40, Hf127 2.19"}, "bader_charges_e": {"O121": -1.29, "H124": 0.6, "Hf127": 2.32, "O159": -1.25}, "gap_eV": {"r²SCAN+rVV10": 3.63, "HSE06-D3(BJ)": 4.47}, "dipole_e_Å": 0.37, "other_bonds_since_the_reactants": "Hf107–C154 formed"}, {"state": "intermediate 2", "is": "a minimum", "energy_eV": -1.35, "lengths_Å": {"H124–O159": 1.72, "Hf127–O121": 2.19, "O121–H124": 0.98, "Hf127–O159": 2.19}, "other_bonds_since_the_reactants": "Hf107–C154 formed"}, {"state": "saddle 2", "is": "a saddle", "energy_eV": -1.02, "lengths_Å": {"H124–O159": 1.2, "Hf127–O121": 2.08, "O121–H124": 1.2, "Hf127–O159": 2.59}, "angles_deg": {"O121–H124–O159": 150, "Hf127–O159–H124": 63, "H124–O121–Hf127": 85, "O159–Hf127–O121": 58}, "imaginary_wavenumber_per_cm": 627, "stiff_vibrations_per_cm": [1478, 1480, 1502, 1682, 2903, 2999, 3033], "bonded_neighbours_Å": {"O121": "H124 1.20, Hf97 2.05, Hf127 2.08", "H124": "O159 1.20, O121 1.20, Hf127 2.32", "Hf127": "O121 2.08, O159 2.59, 11 C at 2.29 to 2.61, H124 2.32", "O159": "H124 1.20, C158 1.40, Hf127 2.59"}, "bader_charges_e": {"O121": -1.31, "H124": 0.62, "Hf127": 2.3, "O159": -1.23}, "gap_eV": {"r²SCAN+rVV10": 3.94, "HSE06-D3(BJ)": 4.74}, "dipole_e_Å": 0.53, "other_bonds_since_the_reactants": "Hf107–C154 formed"}, {"state": "the path's end", "is": "a minimum", "energy_eV": -1.31, "lengths_Å": {"H124–O159": 0.98, "Hf127–O121": 1.97, "O121–H124": 1.96, "Hf127–O159": 3.33}, "stiff_vibrations_per_cm": [1355, 1471, 1493, 1524, 2972, 3038, 3076, 3496], "bonded_neighbours_Å": {"O121": "Hf127 1.97, Hf97 2.02", "H124": "O159 0.98", "Hf127": "O121 1.97, 11 C at 2.25 to 2.62", "O159": "H124 0.98, C158 1.42"}, "bader_charges_e": {"O121": -1.29, "H124": 0.6, "Hf127": 2.28, "O159": -1.17}, "gap_eV": {"r²SCAN+rVV10": 3.81, "HSE06-D3(BJ)": 4.62}, "dipole_e_Å": 0.51, "other_bonds_since_the_reactants": "Hf107–C154 formed"}, {"state": "the surface after the step", "is": "a minimum", "lengths_Å": {"Hf127–O121": 1.95}, "bonded_neighbours_Å": {"O121": "Hf127 1.95, Hf97 2.00", "Hf127": "O121 1.95, 11 C at 2.27 to 2.61"}, "bader_charges_e": {"O121": -1.29, "Hf127": 2.28}, "gap_eV": {"r²SCAN+rVV10": 3.77, "HSE06-D3(BJ)": 4.58}, "band_edges_from_the_vacuum_eV": {"r²SCAN+rVV10": {"highest_filled": -5.35, "lowest_empty": -1.58}, "HSE06-D3(BJ)": {"highest_filled": -5.77, "lowest_empty": -1.19}}, "dipole_e_Å": 0.44}, {"state": "the leaving gas", "is": "a molecule of CH₄O", "lengths_Å": {"H124–O159": 0.96}, "stiff_vibrations_per_cm": [1375, 1475, 1495, 1509, 2987, 3036, 3115, 3831], "bonded_neighbours_Å": {"H124": "O159 0.96", "O159": "H124 0.96, C158 1.42"}, "bader_charges_e": {"H124": 0.56, "O159": -1.11}, "homo_lumo_gap_eV": {"r²SCAN+rVV10": 6.43, "HSE06-D3(BJ)": 7.07}}]}, "structures": {"about": "Positions in Å of the reacting groups and the atoms that hold them, with the vacuum along +z. The slab is periodic in its plane, so two bonded atoms may be printed a cell apart. The minima and saddles are r²SCAN+rVV10's.", "the path's start": "Hf97 8.27 9.27 14.79; Hf107 11.25 10.84 15.14; O121 7.94 8.68 16.70; H124 8.61 8.70 17.40; Hf127 10.00 10.34 19.82; C128 8.01 11.34 20.96; C129 7.86 11.74 19.61; C130 6.77 11.34 18.66; C131 8.95 12.60 19.31; C132 9.76 12.73 20.47; C133 9.17 11.96 21.49; H134 7.35 10.68 21.50; H135 6.66 12.09 17.88; H136 5.82 11.24 19.19; H137 6.99 10.38 18.18; H138 9.12 13.07 18.35; H139 10.65 13.33 20.55; H140 9.53 11.87 22.51; C141 11.29 8.49 20.94; C142 11.94 8.69 19.71; C143 12.02 7.70 18.58; C144 12.51 9.99 19.74; C145 12.21 10.59 20.98; C146 11.43 9.67 21.72; H147 10.72 7.61 21.22; H148 12.65 6.85 18.84; H149 12.45 8.16 17.69; H150 11.03 7.30 18.34; H151 13.08 10.44 18.93; H152 12.50 11.58 21.30; H153 11.05 9.81 22.72; C154 10.52 10.74 17.64; H155 10.97 9.79 17.34; H156 9.57 10.95 17.15; H157 11.21 11.59 17.60; C158 7.72 8.05 19.80; O159 8.81 8.85 19.45; H160 7.36 7.50 18.93; H161 6.89 8.66 20.19; H162 8.00 7.33 20.57", "saddle 1": "Hf97 8.29 9.28 14.79; Hf107 11.25 10.85 15.14; O121 8.22 8.82 16.76; H124 7.46 8.84 17.36; Hf127 8.97 9.90 19.38; C128 7.35 11.29 20.73; C129 7.24 11.81 19.41; C130 6.04 11.76 18.53; C131 8.49 12.39 19.09; C132 9.36 12.23 20.20; C133 8.65 11.57 21.22; H134 6.57 10.78 21.27; H135 6.29 12.07 17.51; H136 5.27 12.45 18.90; H137 5.61 10.76 18.51; H138 8.73 12.86 18.15; H139 10.39 12.57 20.25; H140 9.01 11.32 22.20; C141 9.55 7.58 20.19; C142 10.60 7.88 19.30; C143 10.96 7.12 18.06; C144 11.31 8.98 19.85; C145 10.71 9.34 21.06; C146 9.59 8.49 21.27; H147 8.80 6.81 20.03; H148 11.55 6.24 18.30; H149 11.58 7.74 17.40; H150 10.06 6.79 17.54; H151 12.17 9.45 19.39; H152 11.04 10.13 21.72; H153 8.93 8.50 22.12; C154 10.27 10.61 17.60; H155 10.70 9.68 17.23; H156 9.51 11.03 16.95; H157 11.01 11.36 17.89; C158 6.25 8.27 19.84; O159 7.24 8.91 19.09; H160 5.75 7.50 19.24; H161 5.48 8.98 20.18; H162 6.66 7.78 20.73", "saddle 2": "Hf97 8.29 9.30 14.85; Hf107 11.27 10.85 15.14; O121 8.17 9.15 16.89; H124 7.26 8.52 17.36; Hf127 8.74 9.46 18.87; C128 6.80 10.34 20.20; C129 6.69 10.99 18.94; C130 5.58 10.86 17.95; C131 7.82 11.83 18.80; C132 8.61 11.71 19.97; C133 7.95 10.83 20.85; H134 6.09 9.64 20.61; H135 5.74 10.00 17.29; H136 5.52 11.77 17.35; H137 4.62 10.69 18.45; H138 8.02 12.44 17.94; H139 9.53 12.24 20.17; H140 8.27 10.55 21.84; C141 9.33 7.05 19.38; C142 10.55 7.58 18.96; C143 11.39 7.10 17.83; C144 10.93 8.58 19.91; C145 9.96 8.61 20.92; C146 8.93 7.69 20.58; H147 8.76 6.29 18.85; H148 12.26 6.53 18.19; H149 11.79 7.90 17.21; H150 10.82 6.37 17.24; H151 11.82 9.18 19.86; H152 9.99 9.24 21.80; H153 8.04 7.49 21.15; C154 10.42 10.59 17.79; H155 10.96 9.78 17.31; H156 9.83 11.21 17.11; H157 11.11 11.24 18.33; C158 5.44 7.66 18.49; O159 6.81 7.85 18.24; H160 5.23 6.60 18.69; H161 4.81 7.97 17.64; H162 5.09 8.24 19.34", "the path's end": "Hf97 8.28 9.30 14.97; Hf107 11.28 10.84 15.12; O121 8.16 9.20 16.98; H124 6.62 8.31 17.81; Hf127 8.89 9.61 18.77; C128 6.97 10.43 20.16; C129 6.77 11.05 18.90; C130 5.62 10.84 17.97; C131 7.85 11.93 18.69; C132 8.68 11.90 19.83; C133 8.12 11.00 20.75; H134 6.30 9.71 20.61; H135 5.87 10.06 17.23; H136 5.41 11.77 17.42; H137 4.72 10.52 18.49; H138 7.99 12.54 17.80; H139 9.58 12.48 19.97; H140 8.50 10.77 21.73; C141 9.25 7.11 19.02; C142 10.56 7.60 18.88; C143 11.55 7.18 17.84; C144 10.83 8.43 20.00; C145 9.71 8.41 20.85; C146 8.71 7.63 20.23; H147 8.75 6.46 18.32; H148 12.42 6.71 18.30; H149 11.92 8.00 17.22; H150 11.11 6.38 17.23; H151 11.76 8.95 20.17; H152 9.63 8.91 21.80; H153 7.72 7.42 20.62; C154 10.67 10.69 17.90; H155 11.16 9.88 17.36; H156 10.22 11.45 17.27; H157 11.42 11.18 18.52; C158 4.87 7.53 18.39; O159 6.29 7.57 18.36; H160 4.56 6.49 18.34; H161 4.41 8.10 17.58; H162 4.49 7.96 19.33"}, "run_times": ["search for the step's paths with the learned potential PET-MAD and D3(BJ) (162 atoms): 5,965 s on 16 vCPUs (Intel Xeon).", "first guesses at the step's saddles with the learned potential PET-MAD and D3(BJ) (162 atoms): 617 s on 16 vCPUs (Intel Xeon).", "searches for saddles and their ends with a learned potential, and not DFT, 3 runs (162 atoms): 27 to 494 s each on one shared H100.", "turning groups about their bonds, with no energies: 3 s on 4 vCPUs (AMD EPYC).", "relaxations with a learned potential, and not DFT, 2 runs (156 to 162 atoms): 51 to 55 s each on one shared H100.", "checks of the proposed structures with the learned potential PET-MAD and D3(BJ), 2 runs (162 atoms): 127 to 938 s each on 8 vCPUs (AMD EPYC).", "r²SCAN+rVV10 relaxation in our DFT code, with the learned potential PET-MAD choosing the steps, 10 runs (126 to 162 atoms): 46 to 210 s each on 16 vCPUs (AMD EPYC, Intel Xeon).", "r²SCAN+rVV10 single point in our DFT code, with a search for lower electronic states, 16 runs (126 to 162 atoms): 105 to 403 s each on 16 vCPUs (AMD EPYC, Intel Xeon).", "r²SCAN+rVV10 relaxation of a molecule in our DFT code, with the learned potential PET-MAD choosing the steps (36 atoms): 151 s on 16 vCPUs (AMD EPYC).", "r²SCAN+rVV10 single point of a molecule in our DFT code, with a search for lower electronic states (36 atoms): 60 s on 16 vCPUs (AMD EPYC).", "r²SCAN+rVV10 search for saddles and their ends in our DFT code, with the learned potential PET-MAD choosing the steps (162 atoms): 4,681 s on 16 vCPUs (AMD EPYC).", "search for the lowest product with the learned potential PET-MAD and D3(BJ) (162 atoms): 677 s on 16 vCPUs (AMD EPYC).", "r²SCAN+rVV10 relaxation of a molecule in our DFT code, with the learned potential PET-MAD choosing the steps, 2 runs (6 atoms): 35 to 52 s each on 8 vCPUs (AMD EPYC, Intel Xeon).", "r²SCAN+rVV10 single point of a molecule in our DFT code, with a search for lower electronic states, 2 runs (6 atoms): 22 to 57 s each on 8 vCPUs (AMD EPYC, Intel Xeon).", "rev-vdW-DF2 single point of a molecule in our DFT code, with a search for lower electronic states (36 atoms): 38 s on 16 vCPUs (AMD EPYC).", "RPBE single point of a molecule in our DFT code, with a search for lower electronic states (36 atoms): 26 s on 16 vCPUs (AMD EPYC).", "HSE06-D3(BJ) single point of a molecule in our DFT code, with a search for lower electronic states (36 atoms): 12 s on one H200.", "ωB97M-V single point of a molecule in our DFT code, with a search for lower electronic states (36 atoms): 20 s on one H200.", "rev-vdW-DF2 single point of a molecule in our DFT code, with a search for lower electronic states (6 atoms): 18 s on 8 vCPUs (AMD EPYC).", "RPBE single point of a molecule in our DFT code, with a search for lower electronic states (6 atoms): 10 s on 8 vCPUs (AMD EPYC).", "HSE06-D3(BJ) single point of a molecule in our DFT code, with a search for lower electronic states (6 atoms): 18 s on 8 vCPUs (AMD EPYC).", "ωB97M-V single point of a molecule in our DFT code, with a search for lower electronic states (6 atoms): 59 s on 8 vCPUs (AMD EPYC).", "rev-vdW-DF2 single point in our DFT code, with a search for lower electronic states, 2 runs (126 to 162 atoms): 72 to 165 s each on 16 vCPUs (AMD EPYC, Intel Xeon).", "RPBE single point in our DFT code, with a search for lower electronic states, 2 runs (126 to 162 atoms): 60 to 140 s each on 16 vCPUs (AMD EPYC, Intel Xeon).", "HSE06-D3(BJ) single point in our DFT code, with a search for lower electronic states (126 atoms): 18 s on one H200.", "ωB97M-V single point in our DFT code, with a search for lower electronic states (126 atoms): 56 s on one H200.", "rev-vdW-DF2 single points on 5 structures in our DFT code, with a search for lower electronic states (162 atoms): 310 s on 16 vCPUs (AMD EPYC).", "RPBE single points on 5 structures in our DFT code, with a search for lower electronic states (162 atoms): 327 s on 16 vCPUs (AMD EPYC).", "HSE06-D3(BJ) single points on 5 structures in our DFT code, with a search for lower electronic states (162 atoms): 104 s on one H200.", "ωB97M-V single points on 5 structures in our DFT code, with a search for lower electronic states (162 atoms): 274 s on one H200.", "r²SCAN+rVV10 force constants by finite differences in our DFT code, 8 runs (36 to 162 atoms): 202 to 2,061 s each on 16 vCPUs (AMD EPYC, Intel Xeon).", "r²SCAN+rVV10 force constants by finite differences in our DFT code (6 atoms): 140 s on 8 vCPUs (AMD EPYC).", "HSE06-D3(BJ) single point in our DFT code, with a search for lower electronic states (162 atoms): 31 s on one H100.", "ωB97M-V single point in our DFT code, with a search for lower electronic states (162 atoms): 57 s on one H100."]}